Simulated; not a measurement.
{"formula": "BaSn5", "space_group": "Immm", "property": "optical response and colour of a metal", "method": {"name": "r²SCAN", "program": "dft", "known_error": "In our tests on 21 metals, its reflectance near 633 nm missed the measured one by 4 percentage points in the median, but by 19 to 28 in copper, TiN and AuAl₂, and in an earlier test by 38 in VN."}, "notes": ["The spectrum is that of independent particles, without local fields or spin–orbit coupling. The free electrons' damping isn't calculated, but taken as 0.1 eV. The transitions between bands are smeared by 0.1 eV, and their lifetimes, which would smooth peaks and dips, are left out.", "A reflectance is a flat surface's at normal incidence, and the colour is that of its mirror reflection in daylight. They and ε are means over polarisations. The film is free-standing and has that mean ε, and the sunlight is AM1.5G. The sphere is far smaller than the wavelength, and a value for a range is a mean over photon energy.", "The lowest plasmon is taken as the first energy at which ε₁ rises through zero with an ε₂ under 2, or under 5 if that zero is sharp. The strongest peak of energy loss can lie far higher. Over 8 eV ε₁ often grazes zero, so the plasmon can be many eV wide, and another zero could have counted. Its energy hasn't been tested against measurement.", "The remaining notes are on the crystal's structure and ground state.", "r²SCAN puts grey tin, the reference for Sn, about 0.1 eV per atom too far below white tin, the metal (against the real difference in Mehl et al., arXiv:2010.07168). So a metal's formation energy can be about 0.1 eV too high for each Sn atom, as our fit to measured intermetallics also finds, with a wide scatter. That changes its energy above the hull only where elemental Sn is a competing phase."], "caution": "The crystal's structure or ground state is in some doubt; see the notes after the results.", "values": {"unscreened_plasma_energy_of_free_electrons_eV": 5.71, "least_unscreened_plasma_energy_over_polarisations_eV": 3.59, "polarisation_of_plasmon_and_onset": "along c", "lowest_plasmon_eV": 12.13, "interband_onset_eV": null, "reflectance_percent": {"450 nm": 71, "550 nm": 71, "633 nm": 71, "650 nm": 71}, "permittivity_at_633_nm": {"ε1": -16, "ε2": 21}, "interband_ε2": {"0.5 eV": 102, "0.75 eV": 55, "1 eV": 41, "1.25 eV": 36, "1.5 eV": 30, "2 eV": 20, "3 eV": 8.5, "5 eV": 5.3}, "plasmonic_quality_−ε1/ε2_at_633_nm": 0.77, "colour_CIELAB": {"L*": 88, "a*": 0, "b*": 0, "C*": 1}, "sunlight_absorbed_by_an_opaque_piece_percent": 27, "daylight_through_a_10_nm_film_percent": 21, "width_of_hyperbolic_range_eV": 0.0, "absorption_of_a_small_sphere_in_water_um2_per_um3": {"400 to 700 nm": 12, "700 to 1350 nm": 3.2}, "mean_interband_ε2_from_800_to_2500_nm": 49}, "structure": {"cell": {"a": 4.538, "b": 7.425, "c": 11.032}, "sites": [["Ba", "2a", 0, 0, 0], ["Sn", "2d", 0.5, 0, 0.5], ["Sn", "8l", 0, 0.1971, 0.3335]], "relaxed_in": "r²SCAN", "starting_structure": "a calculated one from the Alexandria database"}, "ground_state": {"method": "r²SCAN", "program": "dft", "energy_above_hull_meV_per_atom": 61, "magnetic_order": "none"}, "notes_on_the_results": {"notes": ["The free electrons' plasma energy is 5.71 eV (6.4 along a, 3.6 along b and 6.6 along c). The plasmon is given for light polarised along c, where the crystal conducts best. With the transitions between bands, the lowest plasmon lies at 12.13 eV, where that polarisation's ε₁ rises through zero and ε₂, with the free electrons' part, is 0.31.", "For light polarised along c, the ε₂ of the transitions between bands is already over 1 at 0.3 eV, the lowest energy that is looked at, so no onset is given. A clear window, in which it stays under 1 just above the plasmon, is looked for only where the plasmon lies under 5 eV.", "At 633 nm, by axis, ε is −25 + 19i along a, −0.35 + 23i along b and −24 + 22i along c. Depending on the polarisation, it reflects 80% along a, 56% along b and 78% along c, a contrast of 24 points.", "The absorption of a small sphere of it in water has no strong, clear peak between 0.5 and 5 eV, but rises to 111 μm² per μm³ by 5 eV. The sphere's plasmon needs ε₁ near −3.5 and a small ε₂.", "From 0.99 eV to 1.65 eV, ε₁ is negative for one polarisation and positive for another. But to count as hyperbolic it has to be larger in size than ε₂ in both, and no such range is 0.05 eV wide. Within that stretch it comes nearest at 1.32 eV, where ε is −43 + 49i along a, 9.1 + 27i along b and −30 + 33i along c.", "The remaining notes are on the crystal's structure and ground state.", "Another structure of this formula, one built by analogy with a form of BaGe₅, in space group Imma, lies 13 meV per atom below the crystal."]}, "run_times": {"this_property": ["r²SCAN single point with independent-particle optics (6 atoms, 320 k-points, 80-point k-mesh for the optics, 98 bands, k·p interpolation between the k-points): 61 s on 4 vCPUs (Intel Xeon)."]}}